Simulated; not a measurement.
{"formula": "CsTmS2", "space_group": "R-3m", "property": "point defect", "of": {"defect": "interstitial H"}, "method": {"name": "r²SCAN+rVV10 supercell at one k-point, searched from several starting structures in PBEsol, corrected for its size, and set against HSE06's band edges", "program": "VASP 6.6.1, with our DFT code for the band edges and the permittivity, and pydefect 0.10.1 for the correction", "known_error": "Hydrogen's levels were 0.07 eV from measured ones on average in eight semiconductors, though in wide gaps it came out deep where a shallow state is also seen; formation energies were 0.5 eV off for Schottky and Frenkel pairs, nearly all in halides, and a like calculation of neutral oxygen vacancies was 0.8 eV off."}, "notes": ["Charges from +1 to −1 were calculated, in a supercell of 48 atoms whose images lie 11.5 Å apart. There, at one mean-value k-point, away from Γ, VASP relaxed ten defect structures with PBEsol, and then, with r²SCAN+rVV10, the best at each charge that the defect held. A relaxation stops, often at its first step in the second functional, once it is predicted to gain under 4 meV more in the first or 8 meV in the second, and that gain is counted. One that runs out of steps may have up to 50 meV left. The size correction (after Kumagai and Oba) uses a static permittivity of 8.8 to 12.7 by axis.", "H₂ is taken as no richer than at 1000 K and 1 bar, and all else is at 0 K. Steam and hydrogen's other gaseous compounds are counted only as solids at 0 K, so in a crystal that hydrogen reduces easily the true formation energy is higher.", "Only its likeliest places were calculated, so a lower one may have been missed. Only the nearest neighbours are listed, so longer bonds may be left out. HSE06 often makes so wide a gap too narrow, by a few tenths of an eV or, in the widest, by over 2 eV, so levels may lie further from one edge or both than is given, and one just inside the true gap may be missed. The edges' error also passes into the formation energies of charged states, and of those with a shallow or localised carrier.", "The remaining notes are on the crystal's structure and ground state.", "Tm is calculated as trivalent, with its 4f electrons held in the core, so their moment and levels are left out. Its PAW file is pslibrary's, regenerated with an added f projector that was set by agreement with VASP.", "Tm's empty 4f level may really lie below the conduction band, and narrow the gap.", "The gap in r²SCAN+rVV10 is usually too narrow, unless a real 4f level lies inside it."], "caution": "Some of these results are doubtful; see the notes after them.", "values": {"host_band_gap_eV": 3.0, "stable_charges": [1, -1], "transition_levels": [{"charges": "+1/-1", "above_valence_band_eV": 1.99, "below_conduction_band_eV": 1.01}], "formation_energy_with_fermi_level_at_valence_band_top_eV": {"+1": 0.09, "-1": 4.07}, "formation_energy_with_fermi_level_in_mid_gap_eV": 1.59, "growth_for_these_energies": {"favours_the_defect": "most", "chemical_potentials_from_elements_at_0_K_eV": {"H": -0.71}, "in_equilibrium_with": ["H₂ gas at 1000 K and 1 bar"]}}, "structure": {"cell": {"a": 3.995, "c": 23.999}, "sites": [["Cs", "3a", 0, 0, 0], ["Tm", "3b", 0, 0, 0.5], ["S", "6c", 0, 0, 0.2269]], "relaxed_in": "r²SCAN+rVV10", "starting_structure": "a calculated one from the Materials Project"}, "ground_state": {"method": "r²SCAN+rVV10", "program": "our DFT code", "energy_above_hull_meV_per_atom": 0, "magnetic_order_without_4f_moments": "none"}, "notes_on_the_results": {"notes": ["Aligned by the mean electrostatic potential, HSE06's valence-band top lies 0.37 eV below r²SCAN+rVV10's, and its conduction-band bottom 0.23 eV above r²SCAN+rVV10's, whose gap is 2.40 eV with the supercell's settings. The 4f electrons of Tm are held in the core, so any band edge, level or trapping that they would bring is left out. Unless it is said below, a deep level stays put while those edges move, so its depth changes by that edge's shift.", "The level (+1/−1) takes more than one electron at once (negative U), and there the charge 0 lies 0.26 eV higher with its electron self-trapped (and its self-interaction taken out).", "At a charge of +1, it has 1 S at 1.34 Å. At a charge of −1, it has 1 Tm at 2.08 Å and 3 Cs at 2.69 Å.", "The following capture's numbers are only for information, and aren't settled, since one of its two states is never stable. At a charge of 0 the defect can capture a hole from the valence-band top, which frees 2.25 eV. The atoms then move, by 4.7 amu^½ Å in mass-weighted distance, and give 1.49 eV to phonons, so the emission peaks at 0.76 eV. Of that relaxation, 0.20 eV is the correction for the cell's size, mostly for the ions' polarisation beyond it. The motion and its forces are only those within the cell. By the forces that set off that motion, the phonons' mean energy is 103 meV, and so the Huang–Rhys factor is 14. That makes the band 0.92 eV wide at half its height in the cold, and 0.94 eV at 300 K. The two states' parabolas cross 0.10 eV up, which is the classical barrier to capture without light. Any error in HSE06's gap passes into these energies. This capture is at the level (+1/0), 2.25 eV above the valence-band top and 0.75 eV below the conduction-band bottom. That isn't among the levels above, since the state at a charge of 0 misses being stable by 0.26 eV where it comes nearest. In that state the electron traps itself. 30% of its orbital is on one S, with 20% on one H and 11% on one Tm nearby. The S's bond to H, of 1.34 Å, lengthens by 0.42 Å, its 3 bonds to Tm, of 2.83 to 3.07 Å, shorten by between 0.07 and 0.23 Å, and its 3 bonds to Cs, of 3.42 to 3.50 Å, shorten by 0.02 Å.", "With the Fermi level at the valence-band top, the formation energy is 2.34 eV at a charge of 0. By these runs that charge is never stable.", "Another form of this crystal is 2 meV per atom lower, so this one may be unstable to a distortion that this supercell can't hold."]}, "run_times": {"this_property": ["Our DFT code, r²SCAN single point, 2 runs (4 atoms): 5 s (100 k-points) and 6 s (392 k-points) on 4 vCPUs (AMD EPYC).", "Our DFT code, r²SCAN single point with band energies, 3 runs (4 atoms): from 6 s (100 k-points, bands at 13 k-points) to 7 s (100 k-points, bands at 60 k-points) on 4 vCPUs (AMD EPYC), summing to 19 s.", "Our DFT code, HSE06 single point with band energies (4 atoms, 100 k-points, bands at 1 k-point): 16 s on 16 vCPUs (AMD EPYC).", "Our DFT code, r²SCAN DFPT Γ-point phonons, permittivity and Born charges with their ground state (4 atoms, 100 k-points, 240-point k-mesh for the field's response in a reduced basis, 1,600-point k-mesh for the sum of the electric susceptibility): 3.3 min on 4 vCPUs (AMD EPYC).", "pydefect, finite-size charge corrections, 14 runs: 2 s each on 4 vCPUs (AMD EPYC), summing to 28 s.", "Its runs, timed or not, include those on the perfect crystal, and any on an element, but not those behind its hull of competing phases."]}}